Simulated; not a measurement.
{"formula": "PrP3O9", "space_group": "C222_1", "property": "relaxed structure and formation energy", "method": {"name": "r²SCAN", "program": "our DFT code", "known_error": "On compounds of trivalent lanthanides with 4f in the core in our tests, it missed measured volumes by 1.5% and five formation enthalpies by 0.1 eV per atom on average. Its competing phases and elements may have used any of our builds. Put on one zero, their energies agreed within 0.13 meV per atom in nine of ten, but about one magnetic run in fifty ended in another state."}, "notes": ["A learned potential took the relaxation's first steps, and DFT finished it. No distortion of lower symmetry was looked for, except any that an order of spins or orbitals brings, so the crystal may be unstable against one.", "The hull is built from a list of measured and predicted phases of these elements, in the same method. Most of those were relaxed by a learned potential and then loosely by DFT, which in a few left the potential's cell as it was.", "A label such as P1 counts that element's sites, in the structure's order.", "The formation energy is relative to double hcp Pr, black P (measured enthalpies usually start from red P or else from white P, which lies higher) and O₂ molecules.", "Pr is calculated as trivalent, with its 4f electrons held in the core, so their moment and levels are left out. Its PAW file is pslibrary's, regenerated with an added f projector that was set by agreement with VASP.", "Holding 4f in the core leaves false steps in formation energy from one lanthanide to the next. In our tests against measurement, and relative to La₂O₃, the sesquioxides in plain r²SCAN are bound too weakly by 0.4 eV for each Pr, 0.25 for Nd and 0.1 for Sm, and too strongly by up to 0.1 for Tb to Er and 0.2 for Tm. Gd's and Lu's, with 4f in the valence, are 0.15 and 0.2 too weak on that scale. The steps are smaller in alloys. The energy above the hull mostly cancels these steps. A frozen 4f shell overstates the lanthanides' contraction. In our r²SCAN tests against measured cells, insulators' volumes were typically 2% too large with Pr or Nd and 1 to 2% too small with Dy to Tm, against 0.5% too large with Y, La or Lu. Pr's filled 4f level can really lie above the anions' bands, and narrow the gap greatly. Pr₂O₃'s measured optical gap is 3.9 eV (quoted by Boust et al., arXiv:2110.00400), while in our test HSE06 gave 5.3 with Pr's 4f shell frozen.", "The gap in r²SCAN is usually too narrow, unless a real 4f level lies inside it."], "caution": "Some of these results are doubtful; see the notes after them.", "values": {"formation_energy_eV_per_atom": -2.706, "energy_above_hull_meV_per_atom": 0, "band_gap_eV": 6.29, "gap_is_direct": true, "least_direct_gap_eV": 6.29, "density_g_per_cm3": 3.52, "volume_Å3_per_atom": 13.72, "magnetic_order_without_4f_moments": "none", "dimensions_of_bonding": 3, "is_polar": false, "nearest_neighbours_Å": {"P–O": 1.48, "Pr–O": 2.41}, "neighbours": {"Pr": "8 O (4 at 2.41, 2 at 2.48 and 2 at 2.70 Å)", "P1 and P2": "4 O at 1.48 to 1.61 Å", "O1 and O3": "2 P at 1.57 to 1.61 Å (138° apart)", "O2 and O4": "1 P at 1.48 Å and 1 Pr at 2.41 Å", "O5": "1 P at 1.50 Å and 2 Pr at 2.48 and 2.70 Å"}, "lowest_mixture_of_other_formulas": [{"formula": "PrP5O14", "space_group": "P2_1/c", "share_of_atoms": 0.769, "formation_energy_eV_per_atom": -2.531, "structure_is_from": "the Materials Project"}, {"formula": "PrPO4", "space_group": "P2_1/c", "share_of_atoms": 0.231, "formation_energy_eV_per_atom": -3.246, "structure_is_from": "the Materials Project"}], "energy_above_that_mixture_meV_per_atom": -10}, "measured": ["Measured at an unlisted temperature: a = 8.529 Å, b = 11.234 Å and c = 7.320 Å (Jouini et al., Materials Research Bulletin 38, 1613, 2003; COD 1532955). The relaxed volume is 1.7% larger. In the measured cell, the relaxed fractional coordinates put every atom within 0.04 Å of its measured place.", "Measured: volume 13.49 Å³/atom (diffraction)."], "structure": {"cell": {"a": 8.601, "b": 11.269, "c": 7.361}, "sites": [["Pr", "4a", 0.1241, 0, 0], ["P", "4a", 0.7482, 0, 0], ["P", "8c", 0.009, 0.3259, 0.5475], ["O", "4b", 0, 0.6233, 0.25], ["O", "8c", 0.0213, 0.1968, 0.9583], ["O", "8c", 0.1387, 0.3914, 0.0421], ["O", "8c", 0.1527, 0.3731, 0.4631], ["O", "8c", 0.1539, 0.0196, 0.3333]], "relaxed_in": "r²SCAN", "before_relaxation": {"source": "a measured one from the Crystallography Open Database", "space_group": "C222_1", "cell": {"a": 8.529, "b": 11.234, "c": 7.32}, "sites": [["Pr", "4a", 0.127, 0, 0], ["P", "4a", 0.7476, 0, 0], ["P", "8c", 0.0076, 0.3247, 0.546], ["O", "4b", 0, 0.6261, 0.25], ["O", "8c", 0.0224, 0.1949, 0.9626], ["O", "8c", 0.1403, 0.3908, 0.0407], ["O", "8c", 0.1523, 0.3725, 0.4623], ["O", "8c", 0.1552, 0.0195, 0.3327]]}}, "notes_on_the_results": {"notes": ["Through its 8 O, Pr shares edges with 2 Pr and 1 P, and corners with 6 P. Through its 4 O, P1 shares an edge with 1 Pr, and corners with 2 Pr and 2 P (P–O–P 138°). Through its 4 O, P2 shares corners with 2 Pr and 2 P (P–O–P 138°).", "Learned potentials relaxed some other structures of this formula and put them higher, and DFT didn't calculate them, so one may still be lower. The nearest is in space group Cc, and is estimated to lie about 30 meV per atom higher.", "The relaxed crystal is itself among the listed phases, one from the Materials Project, and the Materials Project or the COD lists a sample in its space group.", "No moments survive from a start with parallel spins.", "The band gap is direct, at Γ."]}, "run_times": {"relaxation_and_ground_state": ["The learned potential PET-OMat, first guess at the structure, which DFT may not use (26 atoms): 11 s on 4 vCPUs (AMD EPYC).", "Our DFT code, r²SCAN single point (26 atoms, 36 k-points, spin-polarised): 33 s on 4 vCPUs (AMD EPYC).", "Our DFT code, r²SCAN single point (26 atoms, 128 k-points): 14 s on 16 vCPUs (AMD EPYC).", "Our DFT code, r²SCAN relaxation (26 atoms, 36 k-points, 8 steps): 17 s on 16 vCPUs (AMD EPYC).", "Our DFT code, r²SCAN single point with band energies (26 atoms, 36 k-points, bands at 56 k-points): 22 s on 16 vCPUs (AMD EPYC).", "Our DFT code, r²SCAN single point with band energies (26 atoms, 36 k-points, bands at 15 k-points): 24 s on 4 vCPUs (AMD EPYC).", "Together these used 19 vCPU-minutes."]}}